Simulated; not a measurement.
{"series": "A free film of polar orthorhombic (Pca2₁) HfO2 with (011) faces, 8 layers of cations thick, in a 1×2 cell, at its crystal's own lattice, with n × (OH⁻ added on the polarisation's positive face and H⁺ added on its negative one) in the cell", "what_changes": "the number n", "about": "These values are gathered from the members' own records, and the series may have further members that aren't given here. A pair of members is compared in the methods that have both. The methods disagree on it if two put it in opposite orders, each by more than any stated margin, and it's otherwise too close to tell if one is within that margin. Signs are counted likewise. A percentage is null where the mean size is within the margin. Agreement between methods doesn't show that they're right.", "quantities": [{"quantity": "the film's energy over the compound's usual crystal, against free H2O at 0 K, in meV per cation", "methods_and_checks": ["Single points, in VASP unless another code is named, on r²SCAN+rVV10 structures that the learned potential PET-MAD searched, at 0 K with static nuclei. One-shot HSE06 is HSE06's energy and levels on r²SCAN+rVV10's orbitals, without self-consistency. It hasn't been checked against measurements. A search with twice the effort, from another seed, found a lower form, by over 0.02 J/m², in 3 of 34 films with an ending or moved ions that keep their phase. The largest gain was 0.09 J/m², or 8% of their mean surface energy. The records give the forms so found, but a film with no such start may have missed as much."], "members": [{"member": "n = 1", "note": "Its faces have over 11 μC/cm² of uncancelled charge. The bare film that its change counts from is only metastable, 0.36 J/m² over one that has left the phase, in r²SCAN+rVV10.", "r²SCAN+rVV10": 560.7, "r²SCAN": 500.5, "PBEsol": 467.6, "LDA": 518.2, "one-shot HSE06": 466.1}, {"member": "n = 3", "note": "A film that we count as having left this phase is 0.07 J/m² lower in r²SCAN+rVV10. Its faces have over 11 μC/cm² of uncancelled charge. The bare film that its change counts from is only metastable, 0.36 J/m² over one that has left the phase, in r²SCAN+rVV10.", "r²SCAN+rVV10": 421.4, "r²SCAN": 379.5, "PBEsol": 347.4, "LDA": 366.3, "one-shot HSE06": 364.6}], "agreement": {"margin": 3.0, "all methods": {"on_each_member's_sign": {"agree": 2, "disagree": 0}, "on_each_pair's_order": {"agree": 1, "disagree": 0}}, "r²SCAN against r²SCAN+rVV10": {"on_each_member's_sign": {"agree": 2, "disagree": 0}, "on_each_pair's_order": {"agree": 1, "disagree": 0}, "mean_difference": -51.1, "mean_absolute_difference_as_percent_of_the_mean_size": 10.4, "mean_absolute_difference_in_changes_between_members_as_percent_of_their_mean_size": 13.1}, "PBEsol against r²SCAN+rVV10": {"on_each_member's_sign": {"agree": 2, "disagree": 0}, "on_each_pair's_order": {"agree": 1, "disagree": 0}, "mean_difference": -83.6, "mean_absolute_difference_as_percent_of_the_mean_size": 17.0, "mean_absolute_difference_in_changes_between_members_as_percent_of_their_mean_size": 13.7}, "LDA against r²SCAN+rVV10": {"on_each_member's_sign": {"agree": 2, "disagree": 0}, "on_each_pair's_order": {"agree": 1, "disagree": 0}, "mean_difference": -48.8, "mean_absolute_difference_as_percent_of_the_mean_size": 9.9, "mean_absolute_difference_in_changes_between_members_as_percent_of_their_mean_size": 9.0}, "one-shot HSE06 against r²SCAN+rVV10": {"on_each_member's_sign": {"agree": 2, "disagree": 0}, "on_each_pair's_order": {"agree": 1, "disagree": 0}, "mean_difference": -75.7, "mean_absolute_difference_as_percent_of_the_mean_size": 15.4, "mean_absolute_difference_in_changes_between_members_as_percent_of_their_mean_size": 27.1}}}, {"quantity": "the film's gap, in eV", "methods_and_checks": ["Single points, in VASP unless another code is named, on r²SCAN+rVV10 structures that the learned potential PET-MAD searched, at 0 K with static nuclei. One-shot HSE06 is HSE06's energy and levels on r²SCAN+rVV10's orbitals, without self-consistency. The crystals' ionisation energies in HSE06, one-shot or self-consistent, against 9 from photoemission on oxides and GaN: 7% off on average (our mark is 10%), and 3 are too large in size; the changes between them are 71% off (mark 50%), and 24 of 27 go the right way. This missed our marks. A search with twice the effort, from another seed, found a lower form, by over 0.02 J/m², in 3 of 34 films with an ending or moved ions that keep their phase. The largest gain was 0.09 J/m², or 8% of their mean surface energy. The records give the forms so found, but a film with no such start may have missed as much. With hydrogen on the faces, the levels depend on which of several nearly tied arrangements is lowest. In 33 of our first 94 watered films with several forms, those within 0.1 eV of each other differed by over 0.5 eV in the vacuum's step, and by up to 1.9 eV, or 30% of an ionisation energy. One-shot gaps are wider than self-consistent ones by 10% in TiO2, 32% in CeO2, and within 5% of them in our other compounds that had both."], "members": [{"member": "n = 1", "note": "Its faces have over 11 μC/cm² of uncancelled charge. The bare film that its change counts from is only metastable, 0.36 J/m² over one that has left the phase, in r²SCAN+rVV10.", "r²SCAN+rVV10": 3.96, "one-shot HSE06": 5.16}, {"member": "n = 3", "note": "A film that we count as having left this phase is 0.07 J/m² lower in r²SCAN+rVV10. Its faces have over 11 μC/cm² of uncancelled charge. The bare film that its change counts from is only metastable, 0.36 J/m² over one that has left the phase, in r²SCAN+rVV10.", "r²SCAN+rVV10": 4.34, "one-shot HSE06": 5.48}], "agreement": {"margin": 0.05, "one-shot HSE06 against r²SCAN+rVV10": {"on_each_member's_sign": {"agree": 2, "disagree": 0}, "on_each_pair's_order": {"agree": 1, "disagree": 0}, "mean_difference": 1.17, "mean_absolute_difference_as_percent_of_the_mean_size": 28.2, "mean_absolute_difference_in_changes_between_members_as_percent_of_their_mean_size": 15.8}}}, {"quantity": "the energy of the change from the bare film, against free H2O at 0 K, in eV for each pair of charges", "methods_and_checks": ["Single points, in VASP unless another code is named, on r²SCAN+rVV10 structures that the learned potential PET-MAD searched, at 0 K with static nuclei. One-shot HSE06 is HSE06's energy and levels on r²SCAN+rVV10's orbitals, without self-consistency. It hasn't been checked against measurements. A search with twice the effort, from another seed, found a lower form, by over 0.02 J/m², in 3 of 34 films with an ending or moved ions that keep their phase. The largest gain was 0.09 J/m², or 8% of their mean surface energy. The records give the forms so found, but a film with no such start may have missed as much."], "members": [{"member": "n = 1", "note": "Its faces have over 11 μC/cm² of uncancelled charge. The bare film that its change counts from is only metastable, 0.36 J/m² over one that has left the phase, in r²SCAN+rVV10.", "r²SCAN+rVV10": -3.48, "r²SCAN": -3.462, "PBEsol": -3.211, "LDA": -3.328, "one-shot HSE06": -3.432}, {"member": "n = 3", "note": "A film that we count as having left this phase is 0.07 J/m² lower in r²SCAN+rVV10. Its faces have over 11 μC/cm² of uncancelled charge. The bare film that its change counts from is only metastable, 0.36 J/m² over one that has left the phase, in r²SCAN+rVV10.", "r²SCAN+rVV10": -2.646, "r²SCAN": -2.445, "PBEsol": -2.353, "LDA": -2.73, "one-shot HSE06": -2.226}], "agreement": {"margin": 0.03, "all methods": {"on_each_member's_sign": {"agree": 2, "disagree": 0}, "on_each_pair's_order": {"agree": 1, "disagree": 0}}, "r²SCAN against r²SCAN+rVV10": {"on_each_member's_sign": {"agree": 2, "disagree": 0}, "on_each_pair's_order": {"agree": 1, "disagree": 0}, "mean_difference": 0.109, "mean_absolute_difference_as_percent_of_the_mean_size": 3.6, "mean_absolute_difference_in_changes_between_members_as_percent_of_their_mean_size": 21.9}, "PBEsol against r²SCAN+rVV10": {"on_each_member's_sign": {"agree": 2, "disagree": 0}, "on_each_pair's_order": {"agree": 1, "disagree": 0}, "mean_difference": 0.281, "mean_absolute_difference_as_percent_of_the_mean_size": 9.2, "mean_absolute_difference_in_changes_between_members_as_percent_of_their_mean_size": 2.9}, "LDA against r²SCAN+rVV10": {"on_each_member's_sign": {"agree": 2, "disagree": 0}, "on_each_pair's_order": {"agree": 1, "disagree": 0}, "mean_difference": 0.034, "mean_absolute_difference_as_percent_of_the_mean_size": 3.9, "mean_absolute_difference_in_changes_between_members_as_percent_of_their_mean_size": 28.3}, "one-shot HSE06 against r²SCAN+rVV10": {"on_each_member's_sign": {"agree": 2, "disagree": 0}, "on_each_pair's_order": {"agree": 1, "disagree": 0}, "mean_difference": 0.234, "mean_absolute_difference_as_percent_of_the_mean_size": 7.6, "mean_absolute_difference_in_changes_between_members_as_percent_of_their_mean_size": 44.6}}}, {"quantity": "the vacuum's level beside the polarisation's negative face, over that beside its positive one, in eV", "methods_and_checks": ["Single points, in VASP unless another code is named, on r²SCAN+rVV10 structures that the learned potential PET-MAD searched, at 0 K with static nuclei. One-shot HSE06 is HSE06's energy and levels on r²SCAN+rVV10's orbitals, without self-consistency. It hasn't been checked against measurements. A search with twice the effort, from another seed, found a lower form, by over 0.02 J/m², in 3 of 34 films with an ending or moved ions that keep their phase. The largest gain was 0.09 J/m², or 8% of their mean surface energy. The records give the forms so found, but a film with no such start may have missed as much. With hydrogen on the faces, the levels depend on which of several nearly tied arrangements is lowest. In 33 of our first 94 watered films with several forms, those within 0.1 eV of each other differed by over 0.5 eV in the vacuum's step, and by up to 1.9 eV, or 30% of an ionisation energy."], "members": [{"member": "n = 1", "note": "Its faces have over 11 μC/cm² of uncancelled charge. The bare film that its change counts from is only metastable, 0.36 J/m² over one that has left the phase, in r²SCAN+rVV10.", "r²SCAN+rVV10": 0.39, "r²SCAN": 0.39, "PBEsol": 0.36, "LDA": 0.36}, {"member": "n = 3", "note": "A film that we count as having left this phase is 0.07 J/m² lower in r²SCAN+rVV10. Its faces have over 11 μC/cm² of uncancelled charge. The bare film that its change counts from is only metastable, 0.36 J/m² over one that has left the phase, in r²SCAN+rVV10.", "r²SCAN+rVV10": -0.16, "r²SCAN": -0.16, "PBEsol": -0.11, "LDA": -0.1}], "agreement": {"margin": 0.05, "all methods": {"on_each_member's_sign": {"agree": 2, "disagree": 0}, "on_each_pair's_order": {"agree": 1, "disagree": 0}}, "r²SCAN against r²SCAN+rVV10": {"on_each_member's_sign": {"agree": 2, "disagree": 0}, "on_each_pair's_order": {"agree": 1, "disagree": 0}, "mean_difference": 0.0, "mean_absolute_difference_as_percent_of_the_mean_size": 0.0, "mean_absolute_difference_in_changes_between_members_as_percent_of_their_mean_size": 0.0}, "PBEsol against r²SCAN+rVV10": {"on_each_member's_sign": {"agree": 2, "disagree": 0}, "on_each_pair's_order": {"agree": 1, "disagree": 0}, "mean_difference": 0.01, "mean_absolute_difference_as_percent_of_the_mean_size": 14.5, "mean_absolute_difference_in_changes_between_members_as_percent_of_their_mean_size": 14.5}, "LDA against r²SCAN+rVV10": {"on_each_member's_sign": {"agree": 2, "disagree": 0}, "on_each_pair's_order": {"agree": 1, "disagree": 0}, "mean_difference": 0.015, "mean_absolute_difference_as_percent_of_the_mean_size": 16.4, "mean_absolute_difference_in_changes_between_members_as_percent_of_their_mean_size": 16.4}}}, {"quantity": "the polar shift in the film's middle, as a percentage of the crystal's", "methods_and_checks": ["Single points, in VASP unless another code is named, on r²SCAN+rVV10 structures that the learned potential PET-MAD searched, at 0 K with static nuclei. One-shot HSE06 is HSE06's energy and levels on r²SCAN+rVV10's orbitals, without self-consistency. It hasn't been checked against measurements. A search with twice the effort, from another seed, found a lower form, by over 0.02 J/m², in 3 of 34 films with an ending or moved ions that keep their phase. The largest gain was 0.09 J/m², or 8% of their mean surface energy. The records give the forms so found, but a film with no such start may have missed as much. With hydrogen on the faces, the levels depend on which of several nearly tied arrangements is lowest. In 33 of our first 94 watered films with several forms, those within 0.1 eV of each other differed by over 0.5 eV in the vacuum's step, and by up to 1.9 eV, or 30% of an ionisation energy."], "members": [{"member": "n = 1", "note": "Its faces have over 11 μC/cm² of uncancelled charge. The bare film that its change counts from is only metastable, 0.36 J/m² over one that has left the phase, in r²SCAN+rVV10.", "r²SCAN+rVV10": 66.0}, {"member": "n = 3", "note": "A film that we count as having left this phase is 0.07 J/m² lower in r²SCAN+rVV10. Its faces have over 11 μC/cm² of uncancelled charge. The bare film that its change counts from is only metastable, 0.36 J/m² over one that has left the phase, in r²SCAN+rVV10.", "r²SCAN+rVV10": 138.0}]}]}